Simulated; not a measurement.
{"formula": "CsTmZnTe3", "space_group": "Cmcm", "property": "relaxed structure and ground state", "method": {"name": "r²SCAN+D3", "program": "our DFT code", "in_general": "The crystal is relaxed with density functional theory in our DFT code, a plane-wave PAW code, using r²SCAN+D3, with spin. That is r²SCAN, a meta-GGA functional, with the D3(BJ) correction for dispersion forces. DFT starts from a learned potential's guess (PET-MAD or PET-OMat) where that lies near the starting structure, and from the starting structure too where the guess goes far. A few collinear magnetic orders are tried wherever a moment survives, and the relaxation keeps the starting symmetry unless such an order lowers it. All this is at 0 K, for perfectly ordered crystals, without zero-point energy, spin–orbit coupling or a Hubbard U. D3 adds an attraction between pairs of atoms, whose strength goes by their elements and their numbers of neighbours. It is used with Becke–Johnson damping and without its three-body term. D4 has one, but its pair terms differ too, since they depend on charges and have other fitted numbers. In the binding between layers, chains or molecules, that difference outweighed the triples in about half of 38 crystals that we compared. For some elements the pairs' strength can change abruptly with the number of neighbours, which put steps of up to 75 meV per atom in the energies of their measured crystals as we scaled the cells. Such steps turned up with Cr, Mn, Fe, Co, Ni, Ge, Mo, Tc, Ru, Pd, In, Sn, W, Re, Tl and Pb, though seldom with some of them.", "caveats": ["Holding 4f in the core leaves false steps in formation energy. Beyond La's own error against measurement, our sesquioxides in plain r²SCAN are bound too weakly by 0.4 eV for each Pr, 0.25 for Nd and 0.1 for Sm, and too strongly by up to 0.1 for Tb to Er and 0.2 for Tm.", "The steps are smaller in alloys. The energy above competing phases mostly cancels these steps. A frozen 4f shell overstates the lanthanides' contraction. In our r²SCAN tests against measured cells, insulators' volumes were typically 2% too large with Pr or Nd and 1 to 2% too small with Dy to Tm, against 0.5% too large with Y, La or Lu.", "Spin–orbit coupling, which is left out, may narrow this gap. In our tests on 257 tellurides, pooled over methods from PBE and r²SCAN to hybrids and G₀W₀, it took 0.2 eV off the gap in the median, and up to 0.6.", "Our PAW files hold the 4f electrons of Tm in the core, as those of a trivalent ion, so its 4f moments and levels are left out unless a method treats that shell by name."]}, "notes": ["Tm is calculated as trivalent, with its 4f electrons held in the core, so their moment and levels are left out. Its PAW file is pslibrary's, regenerated by Quantum ESPRESSO 7.5's atomic code with an added f projector that was set by agreement with VASP.", "Holding 4f in the core leaves false steps in formation energy. Beyond La's own error against measurement, our sesquioxides in plain r²SCAN are bound too weakly by 0.4 eV for each Pr, 0.25 for Nd and 0.1 for Sm, and too strongly by up to 0.1 for Tb to Er and 0.2 for Tm. Gd's and Lu's, with 4f in the valence, are 0.15 and 0.2 too weak on that scale. The steps are smaller in alloys. The energy above competing phases mostly cancels these steps. A frozen 4f shell overstates the lanthanides' contraction. In our r²SCAN tests against measured cells, insulators' volumes were typically 2% too large with Pr or Nd and 1 to 2% too small with Dy to Tm, against 0.5% too large with Y, La or Lu."], "structure": {"cell": {"a": 4.344, "b": 16.81, "c": 11.511}, "sites": [["Cs", "4c", 0, 0.2548, 0.25], ["Tm", "4a", 0, 0, 0], ["Zn", "4c", 0, 0.5397, 0.25], ["Te", "4c", 0, 0.9419, 0.25], ["Te", "8f", 0, 0.3789, 0.5551]], "relaxed_in": "r²SCAN+D3", "starting_structure": "a measured one from the Crystallography Open Database", "before_relaxation": {"space_group": "Cmcm", "cell": {"a": 4.347, "b": 16.712, "c": 11.516}, "sites": [["Cs", "4c", 0, 0.2551, 0.25], ["Tm", "4a", 0, 0, 0], ["Zn", "4c", 0, 0.5396, 0.25], ["Te", "4c", 0, 0.9411, 0.25], ["Te", "8f", 0, 0.3784, 0.5545]]}}, "values": {"volume_Å3_per_atom": 35.03, "density_g_per_cm3": 5.93, "formation_energy_eV_per_atom": -1.286, "band_gap_eV": 1.75, "least_direct_gap_eV": 1.75, "magnetic_order_without_4f_moments": "none"}, "measured": ["Measured at 153 K: a = 4.347 Å, b = 16.712 Å and c = 11.516 Å (Yao et al., Inorganic Chemistry, 2004; COD 4312037). The relaxed volume is 0.5% larger. In the measured cell, the relaxed fractional coordinates put every atom within 0.02 Å of its measured place."], "notes_on_the_results": {"notes": ["Relaxed CsTmZnTe₃: space group Cmcm, 12 atoms in the primitive cell, 35.03 Å³ per atom, 5.93 g/cm³", "Neighbours: Cs has 8 Te (2 at 3.82, 4 at 3.85 and 2 at 4.08 Å). Tm has 6 Te at 3.04 Å [TmTe₆ octahedron]. Zn has 4 Te (2 at 2.63 and 2 at 2.72 Å) [ZnTe₄ tetrahedron, angles 106 to 117°]. Te1 has 2 Zn at 2.72 Å (106° apart), 2 Tm at 3.04 Å and 2 Cs at 3.82 Å. Te2 has 1 Zn at 2.63 Å, 2 Tm at 3.04 Å and 3 Cs (2 at 3.85 and 1 at 4.08 Å). The shortest Tm–Zn distance is 3.67 Å.", "Formation energy: −1.286 eV per atom, from bcc Cs (space group Im-3m), hcp Tm (space group P6_3/mmc, with weak ferromagnetic 5d moments in r²SCAN+D3), hcp Zn (space group P6_3/mmc) and trigonal Te (space group P3_121).", "Magnetism: no moments survive from a start with parallel spins. Tm's 4f moment is left out, since its 4f electrons are held in the core.", "Band gap (r²SCAN+D3): 1.75 eV, direct, at Γ. Spin–orbit coupling, which is left out, may narrow this gap. In our tests on 257 tellurides, pooled over methods from PBE and r²SCAN to hybrids and G₀W₀, it took 0.2 eV off the gap in the median, and up to 0.6."]}, "run_times": {"this_calculation": ["Our DFT code, r²SCAN+D3 single point (12 atoms, 24 k-points, spin-polarised): 25 s on 4 vCPUs (Intel Xeon).", "Our DFT code, r²SCAN+D3 relaxation (12 atoms, 24 k-points, 7 steps): 29 s on 4 vCPUs (Intel Xeon).", "Our DFT code, r²SCAN+D3 relaxation (12 atoms, 120 k-points, 3 steps): 14 s on 16 vCPUs (AMD EPYC).", "Our DFT code, r²SCAN+D3 single point with band energies (12 atoms, 24 k-points, bands at 48 k-points): 13 s on 16 vCPUs (Intel Xeon).", "Our DFT code, r²SCAN+D3 single point with band energies (12 atoms, 24 k-points, bands at 4 k-points): 12 s on 4 vCPUs (Intel Xeon).", "s-dftd3, D3 dispersion energies at several volumes (12 atoms): 1 s on 4 vCPUs (AMD EPYC).", "Together these used 12 vCPU-minutes."]}}